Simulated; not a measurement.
{"material": "amorphous SiO₂/largely crystalline HfO₂ with an oxide layer of Tl, at 10.9×10¹⁴ cations/cm²", "family": "thinner and thicker dipole layers between amorphous silica and largely crystalline hafnia", "design": {"dopant": "Tl", "codopant": null, "share": 50, "cations": 12}, "added_cations_1e14_per_cm2": {"Tl": 10.88}, "method": "Learned potentials made this structure. NEP89 quenched the two films, and PET-MAD relaxed them, and then, with every mass set to 25 u, melted the middle of the stack at 5000 K, held it at 3200 K for 4.5 ps, cooled it to 1400 K in 9 ps and then to 100 K, and relaxed it. r²SCAN at 500 eV (PAW, Γ point, dipole correction) then relaxed it for up to 12 steps, towards 0.12 eV/Å. Atoms tagged 0 stayed where the potentials put them, and those tagged 2 moved as one body. The undoped stacks' and crystalline oxides' values were calculated beforehand in the DFT code, with the same PAW files. A threshold shift is the vacuum step of a blank, which is the same stack with a layer of HfO₂, less this stack's. The blank's layer has as many cations as this one. What HSE06 adds to the blank is taken from a blank with eight. No cell was tested for whether bonds still join the silica to the hafnia.", "check_against_measurements": "At this dose the method failed its check. With La, Al and Y, mean shifts from the blank were 0.37 V off, where predicting no shift gives 0.29, though the three came out in the measured order. From the stack with no layer, which wasn't the check's zero, they were 0.20 V off. The measured values were interpolated or scaled from other doses, and the other elements and quantities are unchecked at this one. No measured shift was compared for Tl.", "limits": "There is no silicon channel, gate metal or fixed charge, and the layer was put at the interface by hand. The potentials have no explicit long-range electrostatics. PET-MAD's energies favour large dipoles more than r²SCAN's do, so it probably exaggerates differences between layers. The slab's free faces can set its gap. The melt's height is fixed by an assumed volume for each oxide, which the added thickness mostly repeats.", "note": "This is one small glass. Its step scatters from glass to glass by 0.6 to 1.2 V, depending on the layer, so only the mean of many is a prediction. A state's shares are as the DFT code divides it among the atoms, and another division would give other shares.", "zero_of_the_shifts": "The blank only adds HfO₂ to HfO₂, which should shift nothing, yet its vacuum step lies 0.41 ± 0.05 V from that of the stack with no layer, for an unknown cause. So the zero of these shifts is unsure by about that much, and those from the blank were mostly more negative than the measured ones.", "threshold_shift_of_all_cells_V": {"mean": -1.462, "standard_error": 0.076, "cells": 119, "mean_from_the_stack_with_no_layer": -1.042}, "r2SCAN": {"vacuum_step_hafnia_less_silica_eV": 0.175, "slab_gap_eV": 2.652, "highest_filled_state_shares": {"O": 0.54, "Si": 0.0, "Hf": 0.03, "Tl": 0.43}, "lowest_empty_state_shares": {"O": 0.26, "Si": 0.01, "Hf": 0.04, "Tl": 0.68}, "threshold_shift_V": -1.892, "largest_force_left_eV_per_angstrom": 0.301, "dopants": {"Tl": {"effective_coordination_number": 2.35, "oxygen_bond_angstrom": 2.444, "share_of_its_oxygens_on_Si": 0.29, "share_of_its_oxygens_on_Hf": 0.71}}, "Si_O_Si_bridges": 46, "oxygens_on_one_Si": 4, "O_O_bonds": 0}, "structure_from_the_learned_potentials": {"cell_angstrom": [10.5, 10.5, 30.0], "elements": "O O Si O O O O O O Si Si Si Si O O Si O Si O O O Si Si O O Si O O Si O O O O Si O Si Si O O Si O O O O O O O O Si O O O Si O O O O Si Si Si Si O Si Si O O O O O Si O O Hf O O Hf O Hf Hf O O O Hf Hf O O Hf O Hf O Hf O O O Hf O Hf O O O O O Hf O O O O O O O O O O O O O O O O Hf O O Hf Hf O O O Hf O O Hf Hf O O O Hf O O Hf Hf O Hf Hf Hf Tl Tl Tl O Tl O O Tl Tl Tl Tl O Tl Tl O Tl O Tl", "tags": "110010010100100011101110111010101001111001101001011001010110000100111010212121212121211122222212111112212222111211112111111211222211222212212122111111111111111111", "positions_angstrom": [[2.181, 4.162, 11.695], [5.634, 10.386, 11.903], [0.344, 5.976, 5.998], [9.718, 9.804, 5.186], [3.552, 4.723, 9.557], [4.152, 6.838, 7.684], [7.251, 0.693, 5.07], [0.952, 4.878, 9.376], [0.529, 8.757, 7.305], [6.99, 0.187, 11.152], [0.458, 9.596, 8.677], [3.5, 6.407, 6.257], [6.986, 5.907, 10.913], [6.832, 5.11, 6.548], [0.654, 3.058, 7.729], [5.507, 4.121, 6.416], [6.925, 10.455, 9.534], [8.977, 8.477, 10.927], [8.64, 5.265, 9.068], [6.113, 8.684, 7.69], [2.014, 2.47, 9.783], [5.081, 4.3, 9.364], [9.91, 4.592, 9.9], [4.323, 5.068, 5.8], [10.149, 7.919, 11.92], [0.652, 6.646, 11.753], [5.921, 3.522, 12.986], [5.189, 3.599, 7.924], [0.616, 2.135, 9.013], [5.562, 2.706, 5.544], [7.872, 7.255, 10.749], [8.28, 10.356, 7.274], [7.445, 1.75, 11.519], [6.818, 10.139, 7.957], [4.544, 0.043, 5.154], [2.302, 4.782, 13.202], [5.494, 5.067, 13.43], [8.229, 9.72, 11.645], [9.659, 9.025, 9.539], [5.759, 1.071, 5.707], [3.595, 9.379, 7.304], [4.143, 8.37, 9.686], [5.494, 3.156, 10.442], [9.48, 6.137, 6.927], [3.857, 5.175, 13.492], [8.721, 3.647, 7.278], [3.735, 7.748, 5.295], [1.74, 9.383, 9.631], [0.486, 8.895, 5.67], [9.933, 2.9, 9.951], [10.106, 5.422, 11.316], [1.92, 6.02, 6.475], [4.563, 8.34, 8.108], [7.668, 4.424, 11.296], [1.916, 9.595, 5.226], [6.041, 5.603, 9.605], [0.292, 7.362, 5.101], [2.724, 8.465, 10.544], [6.659, 3.148, 11.579], [8.717, 0.44, 5.802], [3.476, 9.358, 5.676], [0.119, 4.393, 5.519], [10.071, 3.192, 6.513], [2.192, 4.097, 10.089], [9.642, 1.796, 5.8], [0.574, 0.648, 8.301], [1.873, 7.046, 10.745], [1.679, 3.741, 14.226], [6.151, 5.458, 14.816], [8.234, 5.179, 7.415], [3.015, 9.101, 11.97], [5.866, 0.78, 7.304], [6.642, 5.978, 23.403], [10.033, 6.658, 17.361], [4.893, 7.092, 23.112], [6.649, 6.993, 19.412], [6.641, 4.606, 24.875], [1.366, 4.304, 20.795], [1.394, 3.315, 24.503], [6.644, 5.726, 21.214], [3.144, 4.606, 24.874], [8.408, 8.155, 19.184], [8.393, 8.565, 24.499], [4.927, 4.346, 20.793], [1.396, 9.82, 22.916], [3.112, 8.424, 21.141], [8.39, 4.346, 20.806], [6.65, 3.184, 21.166], [3.142, 5.978, 23.4], [3.142, 9.856, 24.875], [10.143, 0.732, 23.399], [10.143, 4.608, 24.876], [3.143, 2.165, 24.93], [6.643, 7.415, 24.928], [1.378, 9.545, 20.773], [1.394, 4.57, 22.919], [10.144, 6.953, 19.361], [1.469, 8.138, 19.148], [4.824, 5.723, 19.32], [10.171, 1.535, 17.44], [3.192, 0.476, 21.202], [8.391, 4.57, 22.92], [8.393, 3.314, 24.503], [4.695, 8.231, 19.172], [10.143, 2.167, 24.927], [3.142, 7.414, 24.926], [4.893, 1.843, 23.112], [10.143, 7.418, 24.927], [8.278, 0.399, 19.285], [10.124, 5.717, 21.164], [6.623, 0.451, 21.308], [8.391, 9.82, 22.915], [5.044, 2.939, 19.179], [1.447, 0.391, 19.278], [6.429, 7.097, 17.376], [10.1, 3.194, 20.992], [8.392, 7.094, 23.111], [8.308, 5.617, 19.227], [10.17, 8.431, 20.928], [6.656, 1.747, 19.772], [10.132, 0.45, 21.192], [3.19, 3.227, 20.936], [3.164, 1.757, 19.492], [6.642, 0.729, 23.402], [1.501, 5.636, 19.284], [6.594, 8.457, 20.898], [10.142, 9.858, 24.869], [1.394, 8.565, 24.499], [4.892, 9.816, 22.918], [1.394, 1.846, 23.112], [8.408, 9.495, 20.768], [10.138, 1.718, 19.503], [4.894, 4.568, 22.917], [6.644, 2.165, 24.928], [6.644, 9.856, 24.874], [4.893, 8.562, 24.501], [1.365, 2.888, 19.287], [8.393, 1.846, 23.111], [3.142, 0.729, 23.403], [3.107, 6.969, 19.738], [1.392, 7.095, 23.11], [4.857, 9.582, 20.791], [10.142, 5.98, 23.403], [4.894, 3.314, 24.501], [8.487, 0.09, 16.865], [1.528, 0.11, 16.828], [5.109, 2.406, 16.561], [1.348, 6.151, 13.148], [4.634, 5.753, 16.642], [5.01, 0.431, 19.244], [3.082, 1.839, 17.417], [1.392, 7.189, 16.19], [8.607, 4.49, 17.079], [5.074, 9.302, 17.086], [4.937, 8.57, 13.288], [5.976, 6.09, 12.204], [7.944, 7.332, 15.541], [10.01, 3.064, 13.535], [3.145, 5.708, 21.313], [3.441, 1.029, 12.079], [8.308, 2.91, 19.209], [1.461, 3.735, 16.904]]}, "structure_after_r2SCAN": {"cell_angstrom": [10.5, 10.5, 30.0], "elements": "O O Si O O O O O O Si Si Si Si O O Si O Si O O O Si Si O O Si O O Si O O O O Si O Si Si O O Si O O O O O O O O Si O O O Si O O O O Si Si Si Si O Si Si O O O O O Si O O Hf O O Hf O Hf Hf O O O Hf Hf O O Hf O Hf O Hf O O O Hf O Hf O O O O O Hf O O O O O O O O O O O O O O O O Hf O O Hf Hf O O O Hf O O Hf Hf O O O Hf O O Hf Hf O Hf Hf Hf Tl Tl Tl O Tl O O Tl Tl Tl Tl O Tl Tl O Tl O Tl", "tags": "110010010100100011101110111010101001111001101001011001010110000100111010212121212121211122222212111112212222111211112111111211222211222212212122111111111111111111", "positions_angstrom": [[2.087, 4.149, 11.678], [5.646, 10.378, 11.904], [0.344, 5.976, 5.998], [9.718, 9.804, 5.186], [3.538, 4.702, 9.554], [4.152, 6.838, 7.684], [7.251, 0.693, 5.07], [0.932, 4.883, 9.356], [0.529, 8.757, 7.305], [6.994, 0.209, 11.154], [0.458, 9.596, 8.677], [3.5, 6.407, 6.257], [7.018, 5.932, 10.883], [6.832, 5.11, 6.548], [0.654, 3.058, 7.729], [5.507, 4.121, 6.416], [6.921, 10.473, 9.528], [8.982, 8.497, 10.907], [8.637, 5.275, 9.051], [6.113, 8.684, 7.69], [2.008, 2.47, 9.769], [5.076, 4.304, 9.376], [9.896, 4.594, 9.902], [4.323, 5.068, 5.8], [10.151, 7.942, 11.901], [0.644, 6.656, 11.75], [6.002, 3.636, 13.015], [5.189, 3.599, 7.924], [0.606, 2.134, 9.014], [5.562, 2.706, 5.544], [7.893, 7.283, 10.668], [8.28, 10.356, 7.274], [7.426, 1.772, 11.536], [6.818, 10.139, 7.957], [4.544, 0.043, 5.154], [2.327, 4.815, 13.147], [5.496, 5.179, 13.409], [8.247, 9.748, 11.62], [9.657, 9.039, 9.517], [5.759, 1.071, 5.707], [3.595, 9.379, 7.304], [4.136, 8.376, 9.678], [5.499, 3.188, 10.474], [9.48, 6.137, 6.927], [3.872, 5.288, 13.21], [8.721, 3.647, 7.278], [3.735, 7.748, 5.295], [1.739, 9.375, 9.618], [0.486, 8.895, 5.67], [9.919, 2.904, 9.937], [10.09, 5.45, 11.294], [1.92, 6.02, 6.475], [4.563, 8.34, 8.108], [7.699, 4.443, 11.243], [1.916, 9.595, 5.226], [6.029, 5.617, 9.6], [0.292, 7.362, 5.101], [2.72, 8.472, 10.544], [6.681, 3.195, 11.601], [8.717, 0.44, 5.802], [3.476, 9.358, 5.676], [0.119, 4.393, 5.519], [10.071, 3.192, 6.513], [2.164, 4.096, 10.081], [9.642, 1.796, 5.8], [0.574, 0.648, 8.301], [1.88, 7.05, 10.755], [1.91, 3.748, 14.253], [5.906, 5.649, 14.855], [8.234, 5.179, 7.415], [3.001, 9.132, 11.955], [5.866, 0.78, 7.304], [5.542, 6.888, 23.153], [9.008, 7.658, 17.146], [3.794, 8.002, 22.862], [5.567, 7.894, 19.223], [5.541, 5.515, 24.625], [0.283, 5.224, 20.547], [0.295, 4.225, 24.253], [5.535, 6.63, 20.957], [2.044, 5.516, 24.624], [7.316, 9.086, 18.931], [7.294, 9.475, 24.249], [3.816, 5.242, 20.543], [0.296, 10.73, 22.666], [2.031, 9.337, 20.909], [7.29, 5.243, 20.556], [5.548, 4.092, 20.908], [2.042, 6.888, 23.151], [2.043, 10.765, 24.625], [9.044, 1.642, 23.149], [9.043, 5.518, 24.626], [2.044, 3.075, 24.68], [5.544, 8.324, 24.678], [0.286, 10.464, 20.542], [0.295, 5.479, 22.669], [9.035, 7.88, 19.208], [0.387, 9.068, 18.932], [3.721, 6.623, 19.054], [9.151, 2.567, 17.163], [2.082, 1.379, 20.945], [7.292, 5.48, 22.67], [7.294, 4.224, 24.253], [3.624, 9.137, 18.934], [9.044, 3.076, 24.677], [2.043, 8.324, 24.676], [3.794, 2.753, 22.863], [9.044, 8.327, 24.677], [7.198, 1.329, 18.991], [9.053, 6.628, 20.935], [5.537, 1.37, 21.038], [7.292, 10.729, 22.665], [3.91, 3.847, 18.955], [0.309, 1.308, 19.045], [5.389, 7.959, 17.164], [9.014, 4.111, 20.728], [7.293, 8.004, 22.862], [7.258, 6.559, 19.022], [9.064, 9.354, 20.698], [5.542, 2.669, 19.502], [9.02, 1.371, 20.94], [2.078, 4.129, 20.708], [2.093, 2.656, 19.257], [5.543, 1.639, 23.153], [0.414, 6.563, 19.02], [5.511, 9.375, 20.66], [9.043, 10.768, 24.619], [0.295, 9.475, 24.249], [3.793, 10.726, 22.668], [0.295, 2.756, 22.862], [7.306, 10.453, 20.502], [9.035, 2.647, 19.256], [3.794, 5.477, 22.667], [5.544, 3.074, 24.679], [5.544, 10.766, 24.624], [3.794, 9.472, 24.252], [0.284, 3.831, 19.017], [7.293, 2.755, 22.862], [2.043, 1.639, 23.153], [2.03, 7.891, 19.512], [0.293, 8.004, 22.861], [3.772, 10.5, 20.546], [9.042, 6.89, 23.153], [3.794, 4.224, 24.251], [7.195, 1.635, 16.435], [0.334, 0.909, 16.672], [3.772, 2.999, 15.962], [1.308, 6.129, 13.145], [3.967, 6.273, 16.416], [3.9, 1.338, 18.998], [1.909, 2.621, 17.186], [0.571, 7.971, 16.336], [7.726, 5.334, 16.729], [4.033, 10.023, 16.785], [4.907, 8.573, 13.364], [6.084, 6.169, 12.203], [7.31, 8.759, 15.987], [10.113, 3.14, 13.725], [2.047, 6.615, 21.058], [3.476, 1.028, 12.113], [7.203, 3.832, 18.959], [0.503, 4.551, 16.731]]}, "run_times": ["melt and quench of 2 cells with the learned potential PET-MAD, 64 runs (162 atoms): 2,665 to 5,609 s each on 4 vCPUs (AMD EPYC, Intel Xeon).", "r²SCAN relaxation, 119 runs (162 atoms): 107 to 829 s each on 16 vCPUs (AMD EPYC, Intel Xeon).", "HSE06 single point, 4 runs (162 atoms): 426 to 900 s each on 16 vCPUs (AMD EPYC, Intel Xeon)."]}